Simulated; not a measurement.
{"formula": "Na4Sn4(C2O4)3F6", "space_group": "P-1", "property": "spin–orbit splittings at the band edges", "method": {"name": "r²SCAN with spin–orbit coupling", "program": "dft", "known_error": "In our tests on 11 semiconductors with no atom heavier than tellurium, r²SCAN's split-off energies were typically 5% under the measured ones (in Carrier and Wei, arXiv:cond-mat/0403409), while its gaps are usually too narrow, and its spin splittings have had only one test against measurement (Sakano et al., arXiv:1205.3005)."}, "notes": ["The bands, and so the gap, were made self-consistent with spin–orbit coupling, with no atom moved.", "The crystal has an inversion, which with time reversal keeps every level twofold, so no band's spins are split.", "Coordinates of k are in the reciprocal axes of the conventional cell.", "The remaining notes are on the crystal's structure and ground state.", "The gap in r²SCAN is typically 20 to 30% too narrow, by our tests."], "values": {"r²SCAN_gap_without_the_coupling_eV": 2.55, "r²SCAN_gap_with_the_coupling_eV": 2.55, "valence_top_at": "zone-boundary point k = (0, 0.5, 0.5)", "conduction_bottom_at": "zone-boundary point k = (0.5, 0, 0.5)", "valence_spin_splitting_meV": 0, "valence_spin_splitting_coefficient_α_eV_Å": 0, "conduction_spin_splitting_meV": 0, "conduction_spin_splitting_coefficient_α_eV_Å": 0}, "structure": {"cell": {"a": 5.979, "b": 8.754, "c": 9.195, "alpha": 68.66, "beta": 81.16, "gamma": 83.06}, "sites": [["Na", "2i", 0.1471, 0.2584, 0.129], ["Na", "2i", 0.2815, 0.9498, 0.9295], ["Sn", "2i", 0.1512, 0.4276, 0.6889], ["Sn", "2i", 0.1723, 0.8586, 0.3695], ["C", "2i", 0.4041, 0.5023, 0.2209], ["C", "2i", 0.4038, 0.6038, 0.8393], ["C", "2i", 0.4164, 0.0774, 0.483], ["O", "2i", 0.2057, 0.4792, 0.2104], ["O", "2i", 0.2019, 0.578, 0.8286], ["O", "2i", 0.2483, 0.0791, 0.4133], ["O", "2i", 0.4575, 0.1897, 0.5252], ["O", "2i", 0.4639, 0.6026, 0.274], ["O", "2i", 0.4548, 0.7025, 0.8941], ["F", "2i", 0.0663, 0.9588, 0.7512], ["F", "2i", 0.1108, 0.2253, 0.8946], ["F", "2i", 0.3644, 0.9645, 0.1568]], "relaxed_in": "r²SCAN", "starting_structure": "a measured one from the Crystallography Open Database"}, "ground_state": {"method": "r²SCAN", "program": "dft", "energy_above_hull_meV_per_atom": 114, "magnetic_order": "none"}, "notes_on_the_results": {"notes": ["Without the coupling, neither edge is a threefold level that lies clear of the other bands, so no split-off energy is given."]}, "run_times": {"this_property": ["r²SCAN+SOC single point with band energies (32 atoms, 24 k-points, with a search for the band edges over many further k-points): 29 s on 16 vCPUs (AMD EPYC)."]}}